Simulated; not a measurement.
{"material": "amorphous Hf₀.₉Mg₀.₁O₁.₉ on Ge", "family": "amorphous insulators on silicon, germanium and other cubic channels", "design": {"channel": "Ge", "host": "Hf", "guest": "Mg", "share": 0.1, "nitrogen": 0}, "what": "one periodic stack of amorphous Hf₀.₉Mg₀.₁O₁.₉ and Ge(001), with two interfaces", "formula": "Hf38Mg4Ge88O96", "method": "A stack is periodic, with two abrupt interfaces on Ge(001), and has no native oxide, interlayer, hydrogen or fixed charge. The insulator has just enough extra anions to take the electrons of the faces' cut bonds. The insulator was melted and quenched between the faces by the learned potential PET-MAD, with every mass set to 25 u, under restraints that keep the channel whole, its back bonds free of anions, the anions apart and the film unpolarised. Then r²SCAN relaxed it for up to about eight steps at one k-point, with the channel's inner planes held, and lined up the two sides by the potentials at their atoms. The insulator's edges are medians over 6 cells of the glass alone, which PET-MAD quenched and r²SCAN relaxed. They are from PBE0 with 1/ε∞ of exact exchange, in one snapshot of PET-MAD's zero-point and 300 K vibrations. The channel's edges are HSE06's at r²SCAN's lattice, with the valence edge raised as spin–orbit coupling raises r²SCAN's. The code is our DFT code, but for the channel's lattice and spin–orbit shift and the glass's ε∞, which are VASP's.", "check_against_measurements": {"summary": "This method failed its check, against internal photoemission from one group on 12 channels and photoemission from seven groups on silicon. Between channels, a change in the insulator's conduction edge over the channel's valence edge was 0.68 eV off (root mean square), where 0.5 was allowed and predicting no change gives 0.70. A change of insulator was 0.69 eV off for electrons, against 0.64, and 0.87 for holes, against 0.92. Without silica, both were about twice as far off as predicting no change. Against internal photoemission, the conduction edges of insulators other than silica lay 0.5 eV too low on silicon, on average, and 0.5 eV too high on germanium. Barriers for holes were 0.7 eV too high on average, and Al₂O₃'s and HfO₂'s on silicon 0.9 to 2.3 eV too high. Nine of the alloy channels weren't compared, SiGe among them. The channel's gap, which the barrier for electrons subtracts, is unchecked, as are the density, the permittivity and the bonds.", "properties": {}}, "caveats": ["The potential feels no long-range field, and it sets where the ions near the interface end up, and so the interface's dipole. Melting eight pairs again in r²SCAN moved their mean barriers by up to 0.7 eV, and the standard errors leave that out.", "A stack has a gap if r²SCAN gives it over 0.3 eV at its one k-point. The others are averaged in, and the mean is unsound if they are the majority.", "By our own rule, a cell is partly crystallised if its cations' strongest Bragg peak is over half a perfect crystal's. Glassy ones have 0.15 to 0.4 of it, and some lie between.", "The hybrid's gaps of these glasses can miss those of real films by about 2 eV either way. Silica's is 9.9 eV against a measured 8.9 (Afanas'ev and Stesmans, 2000)."], "against_photoemission": "This very pair wasn't compared. In the check's HfO₂ on Ge, the insulator's conduction edge over the channel's valence edge is 0.52 eV above one group's measured value, and the barrier for holes is within 0.1 eV of what follows from that group's gap of the insulator. This design may miss by another amount.", "this_stack": {"electron_barrier_ev": 2.691, "hole_barrier_ev": 2.683, "r2scan_gap_at_one_k_point_ev": 0.927}, "mean_of_all_stacks": {"electron_barrier_ev": 2.635, "hole_barrier_ev": 2.74, "percent_with_a_gap": 90.0}, "partly_crystallised": false, "strongest_bragg_peak_of_the_cations": 0.295, "mean_atom_of_the_channel_faces": {"bonds_to_insulator_anions": 2.0, "bonds_to_insulator_cations": 0.0, "bonds_along_the_face": 0.0, "share_with_under_four_bonds": 0.0}, "largest_force_left_ev_angstrom": 0.099, "quench_ps": 14.1, "structure_from_learned_potential": {"lattice_angstrom": [[11.361, 0.0, 0.0], [0.0, 11.361, 0.0], [0.0, 0.0, 29.822]], "sites_fractional": [["Ge", 0.9897, 0.9681, 0.4832], ["Ge", 0.2795, 0.272, 0.4683], ["Ge", 0.0073, 0.4672, 0.4824], ["Ge", 0.294, 0.7792, 0.4798], ["Ge", 0.498, 0.9997, 0.4636], ["Ge", 0.7846, 0.2615, 0.4806], ["Ge", 0.49, 0.4767, 0.4723], ["Ge", 0.7683, 0.7623, 0.4789], ["Ge", 0.1298, 0.3741, 0.425], ["Ge", 0.3724, 0.1245, 0.421], ["Ge", 0.1303, 0.8672, 0.4336], ["Ge", 0.3835, 0.6272, 0.4293], ["Ge", 0.637, 0.366, 0.4304], ["Ge", 0.8896, 0.1182, 0.4332], ["Ge", 0.6336, 0.8669, 0.4268], ["Ge", 0.8856, 0.6154, 0.4365], ["Ge", 0.0008, 0.2474, 0.3815], ["Ge", 0.2417, 0.9954, 0.3808], ["Ge", 0.0019, 0.7443, 0.3846], ["Ge", 0.2516, 0.5069, 0.3812], ["Ge", 0.5058, 0.2515, 0.38], ["Ge", 0.7551, 0.0029, 0.3829], ["Ge", 0.5031, 0.7502, 0.3803], ["Ge", 0.7544, 0.5017, 0.3842], ["Ge", 0.125, 0.125, 0.3333], ["Ge", 0.375, 0.375, 0.3333], ["Ge", 0.125, 0.625, 0.3333], ["Ge", 0.375, 0.875, 0.3333], ["Ge", 0.625, 0.125, 0.3333], ["Ge", 0.875, 0.375, 0.3333], ["Ge", 0.625, 0.625, 0.3333], ["Ge", 0.875, 0.875, 0.3333], ["Ge", 0.0, 0.0, 0.2857], ["Ge", 0.25, 0.25, 0.2857], ["Ge", 0.0, 0.5, 0.2857], ["Ge", 0.25, 0.75, 0.2857], ["Ge", 0.5, 0.0, 0.2857], ["Ge", 0.75, 0.25, 0.2857], ["Ge", 0.5, 0.5, 0.2857], ["Ge", 0.75, 0.75, 0.2857], ["Ge", 0.125, 0.375, 0.2381], ["Ge", 0.375, 0.125, 0.2381], ["Ge", 0.125, 0.875, 0.2381], ["Ge", 0.375, 0.625, 0.2381], ["Ge", 0.625, 0.375, 0.2381], ["Ge", 0.875, 0.125, 0.2381], ["Ge", 0.625, 0.875, 0.2381], ["Ge", 0.875, 0.625, 0.2381], ["Ge", 0.0, 0.25, 0.1905], ["Ge", 0.25, 0.0, 0.1905], ["Ge", 0.0, 0.75, 0.1905], ["Ge", 0.25, 0.5, 0.1905], ["Ge", 0.5, 0.25, 0.1905], ["Ge", 0.75, 0.0, 0.1905], ["Ge", 0.5, 0.75, 0.1905], ["Ge", 0.75, 0.5, 0.1905], ["Ge", 0.125, 0.125, 0.1429], ["Ge", 0.375, 0.375, 0.1429], ["Ge", 0.125, 0.625, 0.1429], ["Ge", 0.375, 0.875, 0.1429], ["Ge", 0.625, 0.125, 0.1429], ["Ge", 0.875, 0.375, 0.1429], ["Ge", 0.625, 0.625, 0.1429], ["Ge", 0.875, 0.875, 0.1429], ["Ge", 0.0014, 0.9978, 0.0924], ["Ge", 0.2545, 0.2457, 0.0926], ["Ge", 0.9997, 0.506, 0.0939], ["Ge", 0.2496, 0.749, 0.095], ["Ge", 0.4994, 0.9994, 0.0919], ["Ge", 0.7564, 0.2445, 0.0979], ["Ge", 0.503, 0.4975, 0.094], ["Ge", 0.7487, 0.7522, 0.0907], ["Ge", 0.1269, 0.3758, 0.0497], ["Ge", 0.3798, 0.1248, 0.0399], ["Ge", 0.1349, 0.8784, 0.0441], ["Ge", 0.3706, 0.6195, 0.0483], ["Ge", 0.6409, 0.3713, 0.0511], ["Ge", 0.868, 0.1199, 0.0473], ["Ge", 0.6248, 0.8793, 0.0413], ["Ge", 0.8801, 0.6322, 0.0415], ["Ge", 0.986, 0.2637, 0.0069], ["Ge", 0.2752, 0.973, 0.9903], ["Ge", 0.0314, 0.7413, 0.992], ["Ge", 0.233, 0.5081, 0.9981], ["Ge", 0.5352, 0.2416, 0.0005], ["Ge", 0.7329, 0.0242, 0.9918], ["Ge", 0.4763, 0.7568, 0.0001], ["Ge", 0.784, 0.4696, 1.0], ["O", 0.6952, 0.1353, 0.7941], ["O", 0.9745, 0.087, 0.7702], ["Hf", 0.9755, 0.4071, 0.8493], ["O", 0.2341, 0.8432, 0.7362], ["O", 0.6313, 0.1391, 0.9724], ["Hf", 0.51, 0.7131, 0.6582], ["O", 0.3757, 0.3817, 0.4915], ["O", 0.45, 0.761, 0.8148], ["O", 0.8592, 0.8845, 0.4928], ["O", 0.7501, 0.223, 0.5365], ["Hf", 0.8631, 0.3567, 0.5808], ["Hf", 0.2617, 0.7372, 0.8045], ["Hf", 0.4203, 0.1761, 0.6333], ["O", 0.3774, 0.8365, 0.6316], ["O", 0.12, 0.817, 0.6573], ["Hf", 0.1411, 0.5982, 0.9044], ["O", 0.497, 0.6695, 0.9509], ["Mg", 0.8515, 0.9582, 0.8882], ["Mg", 0.0035, 0.4483, 0.6813], ["Hf", 0.9159, 0.6373, 0.6045], ["O", 0.0581, 0.7194, 0.5779], ["Hf", 0.7023, 0.2647, 0.8506], ["O", 0.8037, 0.4038, 0.8758], ["Hf", 0.4279, 0.8708, 0.5668], ["Hf", 0.7574, 0.4686, 0.7695], ["Hf", 0.489, 0.4714, 0.8234], ["O", 0.8521, 0.9223, 0.8195], ["Hf", 0.5902, 0.7421, 0.7678], ["O", 0.0105, 0.2612, 0.8781], ["O", 0.8382, 0.5438, 0.5551], ["O", 0.5875, 0.9306, 0.5434], ["O", 0.6241, 0.352, 0.7931], ["O", 0.4891, 0.3586, 0.9651], ["Hf", 0.7994, 0.0072, 0.7635], ["O", 0.2953, 0.7438, 0.5385], ["O", 0.9058, 0.3555, 0.504], ["O", 0.6324, 0.913, 0.7868], ["O", 0.206, 0.9117, 0.8215], ["Hf", 0.1807, 0.3368, 0.5697], ["O", 0.4807, 0.8286, 0.722], ["O", 0.4255, 0.5495, 0.879], ["O", 0.3709, 0.629, 0.684], ["O", 0.0329, 0.2658, 0.5896], ["Hf", 0.9133, 0.7557, 0.8124], ["O", 0.2586, 0.3855, 0.725], ["O", 0.6283, 0.6356, 0.8784], ["Mg", 0.3036, 0.2174, 0.7275], ["Hf", 0.2198, 0.4562, 0.7863], ["Hf", 0.2969, 0.4834, 0.6684], ["O", 0.0252, 0.0, 0.8831], ["O", 0.0459, 0.9731, 0.5374], ["O", 0.8124, 0.2497, 0.6306], ["O", 0.6097, 0.5721, 0.7876], ["O", 0.438, 0.0453, 0.5866], ["Hf", 0.0402, 0.8985, 0.5983], ["Hf", 0.0882, 0.1511, 0.6446], ["O", 0.3592, 0.3496, 0.8109], ["Hf", 0.3654, 0.1719, 0.8258], ["O", 0.084, 0.7313, 0.8445], ["Hf", 0.703, 0.8508, 0.5885], ["O", 0.1489, 0.491, 0.8507], ["O", 0.8141, 0.9552, 0.9518], ["O", 0.3914, 0.905, 0.4954], ["Hf", 0.7815, 0.7705, 0.6887], ["O", 0.8761, 0.8354, 0.6058], ["O", 0.0151, 0.8276, 0.7592], ["O", 0.7171, 0.0333, 0.5991], ["O", 0.5533, 0.5378, 0.5194], ["O", 0.1544, 0.6244, 0.7671], ["O", 0.3827, 0.0592, 0.6865], ["O", 0.249, 0.2338, 0.6215], ["O", 0.5961, 0.1985, 0.6666], ["O", 0.0685, 0.768, 0.9331], ["O", 0.554, 0.891, 0.8886], ["O", 0.4641, 0.187, 0.752], ["O", 0.8335, 0.9401, 0.7006], ["O", 0.8514, 0.752, 0.8764], ["O", 0.8429, 0.3237, 0.8016], ["O", 0.1836, 0.0044, 0.6171], ["Hf", 0.091, 0.7132, 0.7112], ["O", 0.0694, 0.3542, 0.79], ["O", 0.7409, 0.0999, 0.8753], ["Hf", 0.5373, 0.4933, 0.9273], ["O", 0.1497, 0.0531, 0.701], ["O", 0.2514, 0.4822, 0.6007], ["O", 0.2839, 0.7385, 0.879], ["O", 0.7803, 0.7504, 0.7592], ["O", 0.3531, 0.5735, 0.7952], ["O", 0.2138, 0.2308, 0.5189], ["O", 0.6346, 0.6709, 0.7053], ["Hf", 0.7966, 0.5877, 0.8882], ["O", 0.5635, 0.1201, 0.4915], ["Hf", 0.6041, 0.1176, 0.5567], ["O", 0.2367, 0.129, 0.7781], ["Hf", 0.2605, 0.9213, 0.6717], ["O", 0.2587, 0.4946, 0.9401], ["O", 0.6454, 0.8542, 0.6521], ["O", 0.2587, 0.1679, 0.8762], ["Mg", 0.1907, 0.6171, 0.5648], ["O", 0.7141, 0.5263, 0.95], ["O", 0.6638, 0.3962, 0.7095], ["Hf", 0.9572, 0.2639, 0.7502], ["O", 0.1351, 0.557, 0.6803], ["O", 0.887, 0.3639, 0.9789], ["O", 0.5291, 0.1764, 0.8556], ["O", 0.8943, 0.4353, 0.7298], ["O", 0.5411, 0.7412, 0.5865], ["O", 0.5803, 0.3894, 0.8762], ["O", 0.9315, 0.6764, 0.679], ["Hf", 0.1263, 0.9908, 0.7662], ["Hf", 0.7791, 0.0939, 0.6587], ["Hf", 0.1469, 0.8731, 0.8859], ["Hf", 0.6522, 0.5796, 0.5715], ["O", 0.8119, 0.1806, 0.7206], ["O", 0.1043, 0.4814, 0.5301], ["O", 0.3748, 0.8574, 0.9748], ["O", 0.9526, 0.0461, 0.6327], ["O", 0.6956, 0.4153, 0.5918], ["O", 0.08, 0.1894, 0.9698], ["O", 0.2126, 0.9871, 0.9356], ["O", 0.1118, 0.6056, 0.9832], ["O", 0.4396, 0.0118, 0.8081], ["O", 0.5268, 0.2548, 0.5881], ["Hf", 0.109, 0.1446, 0.907], ["O", 0.8581, 0.5713, 0.8171], ["O", 0.7449, 0.6705, 0.6227], ["O", 0.541, 0.5445, 0.6288], ["O", 0.7195, 0.7301, 0.5333], ["O", 0.6438, 0.0442, 0.7183], ["O", 0.9753, 0.5388, 0.9018], ["O", 0.0458, 0.2753, 0.6907], ["Hf", 0.4766, 0.7371, 0.8831], ["Hf", 0.5995, 0.3757, 0.646], ["Hf", 0.4905, 0.9968, 0.7433], ["O", 0.9512, 0.4701, 0.6218], ["Hf", 0.6308, 0.2296, 0.7375], ["Hf", 0.5991, 0.0146, 0.846], ["O", 0.4227, 0.3464, 0.6624]]}, "structure_after_r2scan": {"lattice_angstrom": [[11.361, 0.0, 0.0], [0.0, 11.361, 0.0], [0.0, 0.0, 29.822]], "sites_fractional": [["Ge", 0.9857, 0.9694, 0.4832], ["Ge", 0.2769, 0.2731, 0.47], ["Ge", 0.0004, 0.4683, 0.4819], ["Ge", 0.29, 0.781, 0.4792], ["Ge", 0.4948, 0.9996, 0.4637], ["Ge", 0.779, 0.2617, 0.4806], ["Ge", 0.4854, 0.4794, 0.4716], ["Ge", 0.7654, 0.7659, 0.4795], ["Ge", 0.1274, 0.3738, 0.4262], ["Ge", 0.3701, 0.1258, 0.4219], ["Ge", 0.1271, 0.8694, 0.4336], ["Ge", 0.3811, 0.6292, 0.429], ["Ge", 0.6335, 0.3681, 0.4311], ["Ge", 0.8867, 0.1201, 0.4339], ["Ge", 0.6313, 0.868, 0.4274], ["Ge", 0.8814, 0.6182, 0.4371], ["Ge", 0.0, 0.2471, 0.3813], ["Ge", 0.2418, 0.9962, 0.3804], ["Ge", 0.0008, 0.7445, 0.3842], ["Ge", 0.2501, 0.5061, 0.381], ["Ge", 0.5048, 0.2516, 0.3801], ["Ge", 0.7547, 0.0028, 0.3827], ["Ge", 0.5022, 0.7507, 0.3797], ["Ge", 0.7531, 0.5006, 0.3837], ["Ge", 0.125, 0.125, 0.3333], ["Ge", 0.375, 0.375, 0.3333], ["Ge", 0.125, 0.625, 0.3333], ["Ge", 0.375, 0.875, 0.3333], ["Ge", 0.625, 0.125, 0.3333], ["Ge", 0.875, 0.375, 0.3333], ["Ge", 0.625, 0.625, 0.3333], ["Ge", 0.875, 0.875, 0.3333], ["Ge", 0.0, 0.0, 0.2857], ["Ge", 0.25, 0.25, 0.2857], ["Ge", 0.0, 0.5, 0.2857], ["Ge", 0.25, 0.75, 0.2857], ["Ge", 0.5, 0.0, 0.2857], ["Ge", 0.75, 0.25, 0.2857], ["Ge", 0.5, 0.5, 0.2857], ["Ge", 0.75, 0.75, 0.2857], ["Ge", 0.125, 0.375, 0.2381], ["Ge", 0.375, 0.125, 0.2381], ["Ge", 0.125, 0.875, 0.2381], ["Ge", 0.375, 0.625, 0.2381], ["Ge", 0.625, 0.375, 0.2381], ["Ge", 0.875, 0.125, 0.2381], ["Ge", 0.625, 0.875, 0.2381], ["Ge", 0.875, 0.625, 0.2381], ["Ge", 0.0, 0.25, 0.1905], ["Ge", 0.25, 0.0, 0.1905], ["Ge", 0.0, 0.75, 0.1905], ["Ge", 0.25, 0.5, 0.1905], ["Ge", 0.5, 0.25, 0.1905], ["Ge", 0.75, 0.0, 0.1905], ["Ge", 0.5, 0.75, 0.1905], ["Ge", 0.75, 0.5, 0.1905], ["Ge", 0.125, 0.125, 0.1429], ["Ge", 0.375, 0.375, 0.1429], ["Ge", 0.125, 0.625, 0.1429], ["Ge", 0.375, 0.875, 0.1429], ["Ge", 0.625, 0.125, 0.1429], ["Ge", 0.875, 0.375, 0.1429], ["Ge", 0.625, 0.625, 0.1429], ["Ge", 0.875, 0.875, 0.1429], ["Ge", 0.9982, 0.0001, 0.0938], ["Ge", 0.2518, 0.2467, 0.0935], ["Ge", 0.9976, 0.5083, 0.0945], ["Ge", 0.247, 0.7497, 0.0953], ["Ge", 0.4962, 0.0005, 0.0922], ["Ge", 0.7535, 0.2469, 0.0984], ["Ge", 0.5001, 0.4996, 0.0951], ["Ge", 0.7461, 0.7538, 0.0918], ["Ge", 0.1227, 0.3759, 0.0509], ["Ge", 0.3732, 0.1254, 0.0404], ["Ge", 0.1272, 0.8783, 0.0456], ["Ge", 0.3659, 0.6177, 0.0484], ["Ge", 0.6343, 0.373, 0.0523], ["Ge", 0.8645, 0.1209, 0.0483], ["Ge", 0.6207, 0.8789, 0.042], ["Ge", 0.8732, 0.6318, 0.0422], ["Ge", 0.9796, 0.2664, 0.0088], ["Ge", 0.2658, 0.9723, 0.9927], ["Ge", 0.0255, 0.7401, 0.9949], ["Ge", 0.2242, 0.5089, 0.9993], ["Ge", 0.5289, 0.2425, 0.0028], ["Ge", 0.7277, 0.0253, 0.9944], ["Ge", 0.4694, 0.7581, 0.0021], ["Ge", 0.7752, 0.4702, 0.0013], ["O", 0.6801, 0.1358, 0.7958], ["O", 0.9582, 0.0878, 0.7708], ["Hf", 0.9613, 0.4061, 0.8499], ["O", 0.2199, 0.847, 0.7369], ["O", 0.626, 0.1396, 0.9763], ["Hf", 0.4972, 0.7123, 0.658], ["O", 0.3707, 0.3861, 0.4916], ["O", 0.4356, 0.7617, 0.8161], ["O", 0.8532, 0.8898, 0.4932], ["O", 0.743, 0.223, 0.5366], ["Hf", 0.8511, 0.3629, 0.5803], ["Hf", 0.2487, 0.7391, 0.8057], ["Hf", 0.411, 0.1799, 0.6348], ["O", 0.3627, 0.8368, 0.6318], ["O", 0.1047, 0.8224, 0.659], ["Hf", 0.1254, 0.5965, 0.9047], ["O", 0.4857, 0.6714, 0.9526], ["Mg", 0.8378, 0.9632, 0.889], ["Mg", 0.9875, 0.4513, 0.6825], ["Hf", 0.9051, 0.6416, 0.6048], ["O", 0.0487, 0.7248, 0.5793], ["Hf", 0.6864, 0.265, 0.8517], ["O", 0.7904, 0.4013, 0.8775], ["Hf", 0.4169, 0.8749, 0.5673], ["Hf", 0.7397, 0.4691, 0.7696], ["Hf", 0.4729, 0.4727, 0.8245], ["O", 0.836, 0.9231, 0.8211], ["Hf", 0.5754, 0.7429, 0.768], ["O", 0.9995, 0.2617, 0.8791], ["O", 0.8303, 0.5484, 0.555], ["O", 0.5772, 0.9346, 0.5443], ["O", 0.6067, 0.3529, 0.7943], ["O", 0.482, 0.3568, 0.9666], ["Hf", 0.7833, 0.0082, 0.7646], ["O", 0.2853, 0.7476, 0.5382], ["O", 0.8971, 0.3587, 0.5044], ["O", 0.6162, 0.912, 0.7886], ["O", 0.1871, 0.9109, 0.8229], ["Hf", 0.1697, 0.3416, 0.5707], ["O", 0.4648, 0.8287, 0.7228], ["O", 0.4123, 0.5516, 0.8807], ["O", 0.3613, 0.6243, 0.6847], ["O", 0.0208, 0.2716, 0.5909], ["Hf", 0.8974, 0.756, 0.8138], ["O", 0.2473, 0.3814, 0.726], ["O", 0.6142, 0.6352, 0.8807], ["Mg", 0.2781, 0.2069, 0.728], ["Hf", 0.205, 0.4567, 0.7864], ["Hf", 0.2844, 0.4806, 0.6693], ["O", 0.0123, 0.0007, 0.8856], ["O", 0.0372, 0.9757, 0.5384], ["O", 0.79, 0.261, 0.6318], ["O", 0.594, 0.5741, 0.789], ["O", 0.4274, 0.049, 0.5878], ["Hf", 0.0279, 0.9025, 0.5994], ["Hf", 0.0768, 0.1571, 0.6453], ["O", 0.3419, 0.3516, 0.8135], ["Hf", 0.3506, 0.1738, 0.8269], ["O", 0.0683, 0.7302, 0.8479], ["Hf", 0.6916, 0.8549, 0.5895], ["O", 0.1341, 0.4911, 0.8514], ["O", 0.8086, 0.9591, 0.9536], ["O", 0.3862, 0.9066, 0.4953], ["Hf", 0.7682, 0.7729, 0.6891], ["O", 0.8646, 0.8405, 0.6085], ["O", 0.0007, 0.8268, 0.761], ["O", 0.7047, 0.0365, 0.6011], ["O", 0.5437, 0.5453, 0.5189], ["O", 0.1402, 0.6268, 0.769], ["O", 0.3687, 0.0615, 0.6874], ["O", 0.2372, 0.2409, 0.6241], ["O", 0.5805, 0.199, 0.6687], ["O", 0.0559, 0.767, 0.9362], ["O", 0.5398, 0.892, 0.8903], ["O", 0.4443, 0.1865, 0.7538], ["O", 0.8173, 0.9429, 0.7017], ["O", 0.8369, 0.7509, 0.8778], ["O", 0.8265, 0.3256, 0.8024], ["O", 0.1697, 0.0088, 0.6185], ["Hf", 0.0777, 0.7145, 0.7121], ["O", 0.0542, 0.3549, 0.7905], ["O", 0.7244, 0.1012, 0.8774], ["Hf", 0.5247, 0.494, 0.9284], ["O", 0.1409, 0.0618, 0.7026], ["O", 0.2378, 0.4868, 0.6017], ["O", 0.2708, 0.7406, 0.8807], ["O", 0.7658, 0.7521, 0.7603], ["O", 0.3383, 0.5738, 0.7967], ["O", 0.2129, 0.2351, 0.5217], ["O", 0.6218, 0.6726, 0.7057], ["Hf", 0.7826, 0.5864, 0.8888], ["O", 0.5541, 0.1219, 0.4926], ["Hf", 0.5951, 0.1203, 0.5573], ["O", 0.2181, 0.1277, 0.7817], ["Hf", 0.2478, 0.9241, 0.672], ["O", 0.2452, 0.4936, 0.9414], ["O", 0.6307, 0.8543, 0.6526], ["O", 0.2483, 0.1659, 0.8789], ["Mg", 0.1808, 0.6218, 0.5645], ["O", 0.7027, 0.5258, 0.952], ["O", 0.6493, 0.3959, 0.7108], ["Hf", 0.9401, 0.2653, 0.751], ["O", 0.1225, 0.557, 0.6831], ["O", 0.8786, 0.3648, 0.9815], ["O", 0.5136, 0.1778, 0.857], ["O", 0.8792, 0.4376, 0.7312], ["O", 0.5295, 0.7446, 0.5866], ["O", 0.5664, 0.3913, 0.8774], ["O", 0.9189, 0.6786, 0.6803], ["Hf", 0.11, 0.9909, 0.7672], ["Hf", 0.7679, 0.1008, 0.6597], ["Hf", 0.1328, 0.8726, 0.8879], ["Hf", 0.6418, 0.5847, 0.571], ["O", 0.7939, 0.1834, 0.722], ["O", 0.0945, 0.4848, 0.5304], ["O", 0.3679, 0.8599, 0.9781], ["O", 0.9384, 0.0554, 0.6347], ["O", 0.6838, 0.4195, 0.589], ["O", 0.0713, 0.1935, 0.9707], ["O", 0.2004, 0.985, 0.9385], ["O", 0.1001, 0.6031, 0.9866], ["O", 0.424, 0.0122, 0.8098], ["O", 0.5213, 0.2561, 0.59], ["Hf", 0.0973, 0.145, 0.9083], ["O", 0.8422, 0.5715, 0.8185], ["O", 0.7351, 0.6749, 0.6227], ["O", 0.5373, 0.5474, 0.6291], ["O", 0.7138, 0.7362, 0.534], ["O", 0.6263, 0.0452, 0.721], ["O", 0.9612, 0.5367, 0.9037], ["O", 0.0288, 0.2776, 0.6919], ["Hf", 0.4625, 0.7379, 0.8843], ["Hf", 0.5945, 0.375, 0.6449], ["Hf", 0.4738, 0.9965, 0.7447], ["O", 0.9358, 0.4745, 0.6231], ["Hf", 0.6113, 0.2305, 0.739], ["Hf", 0.5832, 0.0153, 0.8472], ["O", 0.4162, 0.3527, 0.6608]]}, "definitions": "The barrier for holes is the channel's valence edge less the insulator's, and that for electrons is the insulator's conduction edge less the channel's. By our own rule, the glass's valence edge passes over one filled level for every 20 anions, which in oxides usually puts it 0.2 to 0.7 eV under the highest, and with nitrogen can put it further. Its conduction edge passes over up to as many empty levels that are spread over fewer than ten atoms.", "run_times": ["r²SCAN and HSE06 on the channel's crystal in our DFT code (8 atoms): 44 s on 16 vCPUs (Intel Xeon).", "melt, quench and vibrations of the glass with PET-MAD, 6 runs (104 atoms): 1,799 to 2,653 s each on 4 vCPUs (AMD EPYC).", "r²SCAN relaxation of the glass in our DFT code, 6 runs (104 atoms): 200 to 712 s each on 16 vCPUs (AMD EPYC).", "levels of the glass in our DFT code, once with HSE06 and twice with dielectric-dependent PBE0, 6 runs (104 atoms): 451 to 629 s each on 16 vCPUs (AMD EPYC).", "melt and quench of the insulator on the channel with PET-MAD, 10 runs (226 atoms): 525 to 1,452 s each on 16 vCPUs (AMD EPYC, Intel Xeon).", "r²SCAN relaxation of the stack in our DFT code, 10 runs (226 atoms): 323 to 952 s each on 16 vCPUs (Intel Xeon)."]}